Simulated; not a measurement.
{"formula": "SrSnS3", "space_group": "Pnma", "property": "Seebeck coefficient against doping and temperature", "of": {"carriers": "holes"}, "method": {"name": "Boltzmann equation at a constant relaxation time, on HSE06's bands with spin–orbit coupling, as our own script fitted them to its levels and r²SCAN's", "program": "The DFT code and BoltzTraP2 26.3.1", "known_error": "In our only tests with gaps over 1 eV in r²SCAN, on three oxides and TiCoSb, whose gaps reach 2.2 eV, it fell short of all 14 measured coefficients, typically by a third. Our checks add no k-points between the lines that a note describes, so a value can occasionally be off by several times what they show, above all where many bands cross near an edge, as in a supercell."}, "notes": ["Each mass is that of one parabolic band with as many holes and the same conductivity or Seebeck coefficient.", "While one sign of carrier conducts, the coefficient depends on how the relaxation time changes with energy, and not on its length. The second set of values has scattering in proportion to the density of states, which in doped crystals missed measurements by more, nearly always falling short, and sometimes had the wrong sign.", "The highest power factor is sought among the dopings of 10¹⁷ to 10²¹ per cm³ that give the coefficient the carriers' own sign, and leave the Fermi level within 0.5 eV of the gap.", "Doping only moves the Fermi level in the static crystal's bands, which is crude at 10²¹ per cm³. Phonon drag and polarons are left out, and whether the crystal can be so doped or so heated isn't calculated.", "The remaining notes are on the crystal's structure and ground state.", "The gap in r²SCAN is typically 20 to 30% too narrow, by our tests."], "caution": "Some of these results are doubtful; see the notes after them.", "values": {"net_doping_per_cm3": [1e+18, 1e+19, 1e+20, 1e+21], "seebeck_coefficient_microvolt_per_K": {"300 K": [613, 415, 218, 52], "600 K": [677, 479, 281, 94], "900 K": [714, 516, 318, 127]}, "seebeck_coefficient_with_scattering_by_density_of_states_microvolt_per_K": {"300 K": [594, 396, 202, 36], "600 K": [656, 458, 260, 69], "900 K": [688, 490, 292, 95]}, "seebeck_coefficient_by_axis_microvolt_per_K": {"a": {"300 K": [613, 415, 218, 53], "600 K": [680, 481, 284, 100], "900 K": [719, 521, 323, 133]}, "b": {"300 K": [614, 416, 219, 49], "600 K": [674, 475, 277, 85], "900 K": [706, 508, 310, 115]}, "c": {"300 K": [null, null, null, null], "600 K": [null, null, null, 223], "900 K": [845, 652, 456, 262]}}, "conductivity_over_relaxation_time_1e18_per_ohm_m_s": {"300 K": [0.03, 0.3, 3.0, 26], "600 K": [0.028, 0.28, 2.7, 24], "900 K": [0.025, 0.25, 2.4, 21]}, "conductivity_over_relaxation_time_by_axis_1e18_per_ohm_m_s": {"a": {"300 K": [0.045, 0.45, 4.4, 38], "600 K": [0.041, 0.41, 4.1, 36], "900 K": [0.037, 0.37, 3.7, 33]}, "b": {"300 K": [0.046, 0.46, 4.6, 39], "600 K": [0.041, 0.41, 4.1, 34], "900 K": [0.036, 0.36, 3.5, 30]}, "c": {"300 K": [null, null, null, null], "600 K": [null, null, null, 0.77], "900 K": [0.00079, 0.0079, 0.081, 1.1]}}, "undoped_seebeck_coefficient_microvolt_per_K": {"900 K": -203}, "undoped_seebeck_coefficient_with_scattering_by_density_of_states_microvolt_per_K": {"900 K": -556}, "undoped_seebeck_coefficient_by_axis_microvolt_per_K": {"a": {"900 K": 530}, "b": {"900 K": -414}, "c": {"900 K": -923}}, "undoped_conductivity_over_relaxation_time_1e18_per_ohm_m_s": {"900 K": 0.00066}, "undoped_conductivity_over_relaxation_time_by_axis_1e18_per_ohm_m_s": {"a": {"900 K": 0.00053}, "b": {"900 K": 0.0013}, "c": {"900 K": 0.00017}}, "undoped_carriers_of_each_sign_per_cm3": {"900 K": 1e+16}, "fermi_level_below_the_valence_band_top_eV": {"300 K": [-0.13, -0.07, 0.0, 0.14], "600 K": [-0.3, -0.18, -0.06, 0.13], "900 K": [-0.49, -0.31, -0.13, 0.1]}, "conductivity_mass_in_electron_masses": {"300 K": [0.92, 0.93, 0.93, 1.1], "600 K": [1.0, 1.0, 1.0, 1.2], "900 K": [1.1, 1.1, 1.2, 1.3]}, "seebeck_mass_in_electron_masses": {"300 K": [2.5, 2.5, 2.4, 1.7], "600 K": [2.1, 2.1, 2.0, 1.7], "900 K": [1.8, 1.8, 1.8, 1.6]}, "highest_power_factor_over_relaxation_time_1e10_W_per_m_K2_s": {"300 K": 15, "600 K": 28, "900 K": 38}, "doping_at_that_power_factor_per_cm3": {"300 K": 2e+20, "600 K": 4e+20, "900 K": 5e+20}, "seebeck_coefficient_at_that_power_factor_microvolt_per_K": {"300 K": 168, "600 K": 174, "900 K": 179}, "gap_of_these_bands_eV": 1.61}, "structure": {"cell": {"a": 8.336, "b": 3.888, "c": 14.179}, "sites": [["Sr", "4c", 0.0754, 0.25, 0.1769], ["Sn", "4c", 0.3278, 0.25, 0.9422], ["S", "4c", 0.2039, 0.25, 0.785], ["S", "4c", 0.3472, 0.25, 0.5047], ["S", "4c", 0.4737, 0.25, 0.1043]], "relaxed_in": "r²SCAN", "starting_structure": "a calculated one from the Materials Project"}, "ground_state": {"method": "r²SCAN", "program": "dft", "energy_above_hull_meV_per_atom": 4, "magnetic_order": "none"}, "notes_on_the_results": {"notes": ["The bands are r²SCAN's, corrected by a fit to HSE06's own levels at 36 k-points. Near the edges the fit misses a point that is left out of it by about 6 meV, on average.", "The bands have a gap of 1.61 eV, against a gap of 1.12 eV in r²SCAN with spin–orbit coupling.", "The sums count the calculated bands' states within 1.2 eV of the band edges, with BoltzTraP2's limit on the Fermi function's argument (fd._FD_XMAX) set to 60. For the second set, our script finds the mean squared velocity at each energy in bins of 0.005 meV, on up to eight randomly shifted k-meshes.", "BoltzTraP2 interpolated the bands from 765 k-points that symmetry leaves distinct, and misses further points near the edges by about 1 meV. The crystal's lattice planes lie up to 14.2 Å apart, so each k-point near a band edge was put on a line of 16 across the zone, at right angles to those planes. As a check, the sums were repeated with lines of half as many, and with a Fourier series that is smoother from one line to the next, each time with other random shifts. That changes the given tables of Seebeck coefficients and conductivities by 4% or less, with a coefficient's size taken as at least 86 μV/K and at most 500. The values along an axis are null wherever it conducts under 2% as well as the best, since the fit's errors of a few meV can exceed the bands' own dispersion along it.", "The undoped values hang on the gap, and the coefficient above all on the assumption that electrons and holes have the same relaxation time. At 900 K they hold only for a perfect crystal, since a real one's defects can outnumber so few carriers. At 300 and 600 K so few carriers cross the gap that they aren't given.", "The values without an axis are for grains of all orientations side by side. It can conduct under 5% as well along c as it does at best, so the coefficient there is of little use."]}, "run_times": {"this_property": ["r²SCAN+SOC single point with band energies, 14 runs (20 atoms, 24 k-points): from 22 s (bands at 8 k-points) to 7.2 min (bands at 84 k-points) on 16 vCPUs, summing to 29 min.", "Gaussian-process model of a hybrid's correction to the bands, 3 runs: 2 to 3 s each on 4 vCPUs (Intel Xeon), summing to 8 s.", "HSE06+SOC single point with band energies, 3 runs (20 atoms, 10 k-points, light settings): from 1.9 min (bands at 9 k-points) to 2.6 min (bands at 12 k-points) on 32 vCPUs (AMD EPYC), summing to 6.4 min.", "BoltzTraP2, band interpolation and Boltzmann transport, 3 runs (20 atoms, 16 bands): from 18 s (406 irreducible k-points) to 35 s (765 irreducible k-points) on 4 vCPUs (AMD EPYC), summing to 87 s.", "Together these used 11 vCPU-hours."]}}